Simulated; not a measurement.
{"formula": "YMgRh", "space_group": "Pnma", "property": "electron–phonon coupling and superconductivity", "method": {"name": "Harmonic phonons and their coupling to the electrons by linear response in r²SCAN, without spin–orbit coupling, and then the isotropic Eliashberg equations, with an assumed μ* of 0.13, the conventional value (arXiv:cond-mat/9604124), which we take at the phonons' root mean square energy", "program": "dft", "known_error": "In our tests on 39 superconductors it gave 0.3 to 5.5 times the measured transition temperature, and typically 1.3 times, on 20 its λ was typically 1.5 times the value inferred from experiment, and a few metals that hardly superconduct, or don't, got transitions of up to 12 K."}, "notes": ["The mesh of phonons stands for a supercell 11 Å wide. The electrons' smearing of 0.4 eV, with which the phonons were calculated, can hide a weak charge-density wave. For the sums over the Fermi surface, the phonons and their coupling were interpolated onto a much denser mesh.", "A transition temperature of zero means that none was found down to 0.1 K."], "caution": "Some of these results are doubtful; see the notes after them.", "values": {"electron_phonon_coupling_lambda": 0.31, "lambda_by_the_element_that_moves": {"Y": 0.12, "Mg": 0.04, "Rh": 0.15}, "three_lowest_branches_share_of_lambda_percent": 22, "most_strongly_coupled_share_of_the_zone_that_gives_half_of_lambda_percent": 40, "superconducting_temperature_K": 0.0, "superconducting_temperature_at_other_mu_star_K": {"0.10": 0, "0.16": 0}, "superconducting_temperature_anisotropic_K": 0.0, "sommerfeld_coefficient_with_phonon_enhancement_mJ_per_K2_per_mol_of_formula_units": 4.6, "states_of_both_spins_at_fermi_level_per_eV_per_atom": 0.5, "plasma_energy_eV": 3.8, "root_mean_square_fermi_speed_1e6_m_per_s": 0.48, "coupling_weighted_logarithmic_mean_phonon_energy_meV": 12, "coupling_weighted_root_mean_square_phonon_energy_meV": 16, "lambda_times_mean_square_phonon_energy_meV2": 76, "phonon_energy_below_which_half_of_lambda_lies_meV": 13, "highest_phonon_energy_meV": 36}, "structure": {"cell": {"a": 7.057, "b": 4.094, "c": 8.539}, "sites": [["Y", "4c", 0.0362, 0.25, 0.176], ["Mg", "4c", 0.1362, 0.25, 0.5574], ["Rh", "4c", 0.252, 0.25, 0.8689]], "relaxed_in": "r²SCAN", "starting_structure": "a calculated one from the Alexandria database"}, "ground_state": {"method": "r²SCAN", "program": "dft", "energy_above_hull_meV_per_atom": 0, "magnetic_order": "none"}, "notes_on_the_results": {"notes": ["With an eighth of the points on the mesh for the Fermi surface, λ comes out within 1%. The full mesh's density of states is within 3% of the converged one. The phonons' own mesh wasn't refined. At q = (0, 0, 0.5), q = (0, 0.5, 0), q = (0, 0.5, 0.5), q = (0.5, 0, 0), q = (0.5, 0.5, 0) and q = (0.5, 0.5, 0.5) in the reciprocal axes of the cell that is given, where a distortion would double the primitive cell, the phonons are merely interpolated, so an instability there could be missed.", "The remaining notes are on the crystal's structure and ground state.", "Learned potentials relaxed some other structures of this formula and put them higher, and DFT didn't calculate them, so one may still be lower."]}, "run_times": {"this_property": ["r²SCAN single point (12 atoms, 40 k-points): 11 s on 4 vCPUs (Intel Xeon).", "r²SCAN single point (12 atoms, 360 k-points): 10 s on 16 vCPUs (Intel Xeon).", "r²SCAN relaxation (12 atoms, 168 k-points, 2 steps): 8 s on 16 vCPUs (Intel Xeon).", "r²SCAN DFPT electron–phonon coupling with its ground state, Boltzmann resistivity and Eliashberg equations (12 atoms, 162 k-points, 6-point q-mesh, 3,072-point fine k- and q-mesh): 16 min on 60 vCPUs (AMD EPYC).", "Together these used 16 vCPU-hours."]}}